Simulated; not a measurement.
{"material": "amorphous SiO₂/largely crystalline HfO₂ with an oxide layer of 75% Tb and 25% Pr", "family": "dipole layers between amorphous silica and largely crystalline hafnia", "design": {"dopant": "Pr", "codopant": "Tb", "share": 75}, "added_cations_1e14_per_cm2": {"Pr": 1.81, "Tb": 5.44}, "method": "Learned potentials made this structure. NEP89 quenched the two films, and PET-MAD relaxed them, and then, with every mass set to 25 u, melted the middle of the stack at 5000 K, held it at 3200 K for 4.5 ps, cooled it to 1400 K in 9 ps and then to 100 K, and relaxed it. r²SCAN in our DFT code at 500 eV (PAW, Γ point, dipole correction) then relaxed it for up to 12 steps, towards 0.12 eV/Å. Atoms tagged 0 stayed where the potentials put them, and those tagged 2 moved as one body. The undoped stacks' and crystalline oxides' values were calculated beforehand in our DFT code, with the same PAW files. A threshold shift is the vacuum step of a blank, which is the same stack with a layer of HfO₂, less this stack's. The learned potential is poor for open 4f shells, so it melted La in place of Pr, and only the DFT relaxation tells the two apart. There Pr is trivalent, with its 4f electrons held in the core, so their levels are left out of the gap. The learned potential is poor for open 4f shells, so it melted Y in place of Tb, and only the DFT relaxation tells the two apart. There Tb is trivalent, with its 4f electrons held in the core, so their levels are left out of the gap.", "check_against_measurements": "This method missed its check: for six elements, differences between mean shifts were 0.32 V off, where 0.25 was allowed and predicting no change gives 0.44. That supports a large change's direction, and not its size. The other quantities are unchecked. No measured shift was compared for Pr. No measured shift was compared for Tb.", "limits": "There is no silicon channel, gate metal or fixed charge, and the layer was put at the interface by hand. The potentials have no explicit long-range electrostatics. PET-MAD's energies favour large dipoles more than r²SCAN's do, so it probably exaggerates differences between layers. The slab's free faces can set its gap. The melt's height is fixed by an assumed volume for each oxide, which the added thickness mostly repeats.", "note": "This is one small glass. Its step scatters from glass to glass by 0.6 to 1.2 V, depending on the layer, so only the mean of many is a prediction. A state's shares are as our DFT code divides it among the atoms, and another division would give other shares.", "caution": "Some of these results are doubtful; see the notes after them.", "zero_of_the_shifts": "The blank only adds HfO₂ to HfO₂, which should shift nothing, yet its vacuum step lies 0.26 ± 0.05 V from that of the stack with no layer, for an unknown cause. So the zero of these shifts is unsure by about that much, and those from the blank were mostly more negative than the measured ones.", "threshold_shift_of_all_cells_V": {"mean": -0.464, "standard_error": 0.074, "cells": 128, "mean_from_the_stack_with_no_layer": -0.199}, "r2SCAN": {"vacuum_step_hafnia_less_silica_eV": -0.261, "slab_gap_eV": 4.066, "highest_filled_state_shares": {"Si": 0.0, "O": 0.95, "Hf": 0.04, "Tb": 0.0, "Pr": 0.0}, "lowest_empty_state_shares": {"Si": 0.17, "O": 0.63, "Hf": 0.0, "Tb": 0.01, "Pr": 0.18}, "threshold_shift_V": -1.605, "largest_force_left_eV_per_angstrom": 0.116, "dopants": {"Pr": {"effective_coordination_number": 4.18, "oxygen_bond_angstrom": 2.327, "share_of_its_oxygens_on_Si": 0.62, "share_of_its_oxygens_on_Hf": 0.38}, "Tb": {"effective_coordination_number": 5.43, "oxygen_bond_angstrom": 2.275, "share_of_its_oxygens_on_Si": 0.48, "share_of_its_oxygens_on_Hf": 0.57}}, "Si_O_Si_bridges": 41, "oxygens_on_one_Si": 14, "O_O_bonds": 0}, "structure_from_the_learned_potentials": {"cell_angstrom": [10.5, 10.5, 29.0], "elements": "Si O O O O Si O Si O O O O O O O O Si O O O O Si Si O Si Si Si Si O O O O O O O O O Si O O O Si Si O O O Si O Si Si Si Si O O Si O O O O O O O Si Si O O Si Si O Si O O O O O O O Hf O O O O O O Hf Hf Hf Hf Hf Hf Hf O O Hf Hf Hf Hf Hf Hf Hf Hf Hf Hf O O O O O Hf O O O Hf O O Hf O O O O O O O O O O O O O Hf O O Hf O O O O O Hf O O O O O O O Tb O O O O Tb O Tb Pr O O O Tb Pr Tb O O Tb", "tags": "00000110011001011111111110001000100000011011111001110100100101001111111022111212111212111222212111111221221221112122111222122212221122221112211211111111111111111111", "positions_angstrom": [[9.438, 1.567, 7.164], [3.667, 6.087, 7.323], [10.252, 8.343, 5.544], [7.912, 2.169, 7.317], [0.241, 3.894, 8.445], [2.017, 7.398, 15.108], [5.681, 0.32, 11.435], [0.986, 3.529, 7.072], [6.335, 0.138, 7.078], [6.589, 5.045, 10.956], [7.212, 2.371, 11.115], [3.45, 8.221, 8.847], [4.907, 9.695, 5.187], [1.296, 2.421, 10.562], [9.073, 8.654, 8.043], [0.198, 3.786, 12.708], [9.454, 4.654, 13.372], [6.565, 1.174, 14.028], [0.806, 5.101, 10.554], [2.604, 2.477, 13.982], [1.937, 5.802, 15.484], [6.214, 6.56, 10.53], [5.39, 1.016, 12.926], [8.079, 3.94, 12.816], [10.087, 4.912, 9.491], [6.342, 1.71, 7.434], [2.511, 9.424, 8.257], [1.383, 8.343, 5.747], [3.142, 7.684, 13.998], [2.467, 2.821, 7.194], [5.47, 8.047, 7.127], [5.261, 2.635, 6.618], [4.717, 2.425, 12.513], [9.355, 0.16, 6.383], [1.267, 4.969, 6.398], [10.402, 2.577, 6.308], [9.43, 6.233, 8.784], [3.481, 10.419, 5.598], [10.253, 1.352, 8.558], [1.862, 10.413, 9.396], [5.167, 6.368, 9.308], [2.72, 5.62, 6.077], [3.668, 3.444, 13.214], [8.909, 4.115, 10.254], [6.007, 1.585, 9.032], [1.936, 3.055, 16.44], [1.275, 3.82, 11.474], [7.583, 8.795, 5.798], [6.082, 9.27, 6.263], [6.717, 1.034, 10.385], [1.853, 1.89, 15.263], [8.888, 7.677, 9.307], [2.229, 6.995, 5.313], [9.611, 8.423, 10.552], [9.071, 9.065, 6.454], [2.196, 9.582, 5.028], [10.401, 0.355, 11.067], [1.453, 8.596, 7.353], [3.56, 4.339, 5.41], [7.392, 7.408, 9.813], [3.37, 10.364, 7.239], [9.432, 6.216, 13.112], [4.518, 7.212, 8.136], [3.714, 2.834, 6.097], [8.796, 9.701, 12.813], [4.368, 10.419, 13.564], [9.138, 9.836, 11.246], [7.664, 3.895, 11.255], [2.762, 4.138, 12.033], [0.71, 1.057, 9.859], [7.947, 10.479, 10.279], [3.457, 1.497, 5.167], [0.301, 9.853, 21.945], [3.805, 2.079, 22.154], [3.945, 8.718, 18.386], [0.126, 3.583, 18.27], [0.34, 0.998, 18.079], [7.304, 0.607, 23.534], [5.558, 3.493, 20.308], [7.3, 9.852, 21.947], [7.122, 0.875, 18.252], [5.709, 5.991, 19.582], [1.897, 3.419, 20.239], [5.552, 7.013, 23.965], [7.294, 4.772, 19.918], [3.803, 0.605, 23.533], [8.95, 2.098, 18.392], [7.219, 9.919, 19.803], [2.169, 7.524, 18.576], [2.052, 8.444, 22.43], [9.053, 3.197, 22.45], [9.051, 4.571, 23.919], [2.054, 1.757, 23.969], [9.175, 7.504, 18.322], [5.552, 8.443, 22.43], [0.259, 10.144, 19.847], [2.045, 2.209, 18.578], [5.534, 2.199, 18.629], [5.506, 7.348, 17.711], [3.905, 5.004, 19.83], [3.884, 10.085, 19.865], [7.302, 5.863, 23.544], [3.802, 5.864, 23.544], [5.569, 8.773, 20.375], [9.052, 7.012, 23.965], [5.551, 9.818, 23.897], [5.574, 8.477, 16.134], [2.05, 4.571, 23.918], [5.553, 3.195, 22.45], [9.068, 9.739, 15.657], [7.319, 3.574, 18.287], [2.038, 8.707, 20.256], [0.302, 5.863, 23.543], [5.897, 5.604, 16.668], [3.8, 4.603, 21.964], [0.303, 0.607, 23.533], [2.031, 0.726, 19.993], [5.394, 2.597, 16.548], [2.204, 8.158, 16.549], [0.301, 4.605, 21.963], [5.552, 4.572, 23.918], [7.303, 4.605, 21.964], [2.145, 5.989, 20.086], [0.302, 2.082, 22.154], [9.055, 9.816, 23.898], [2.051, 7.013, 23.963], [5.543, 0.754, 20.127], [3.802, 7.327, 22.148], [0.301, 7.326, 22.146], [9.052, 8.442, 22.43], [9.095, 8.691, 20.253], [8.901, 5.954, 19.592], [2.054, 3.196, 22.45], [9.053, 1.755, 23.972], [7.302, 7.326, 22.147], [7.304, 2.081, 22.155], [9.046, 3.459, 20.303], [3.832, 1.033, 18.26], [0.316, 4.846, 19.856], [5.555, 1.756, 23.972], [2.053, 9.818, 23.898], [0.516, 6.232, 18.253], [9.019, 0.69, 19.904], [3.798, 9.852, 21.945], [0.385, 1.325, 14.92], [9.115, 6.745, 16.461], [0.667, 9.882, 16.263], [3.643, 6.186, 18.0], [9.286, 4.287, 14.944], [4.427, 4.394, 14.238], [3.749, 3.582, 18.426], [7.088, 3.831, 15.992], [2.558, 0.556, 15.872], [0.198, 4.925, 16.45], [4.863, 0.041, 15.979], [8.563, 2.211, 16.414], [5.577, 7.399, 11.728], [7.294, 8.303, 18.357], [3.869, 4.593, 16.322], [3.857, 8.632, 12.209], [8.756, 0.98, 14.53], [0.29, 8.821, 18.254], [0.638, 8.153, 14.631], [9.016, 7.901, 14.44]]}, "structure_after_r2SCAN": {"cell_angstrom": [10.5, 10.5, 29.0], "elements": "Si O O O O Si O Si O O O O O O O O Si O O O O Si Si O Si Si Si Si O O O O O O O O O Si O O O Si Si O O O Si O Si Si Si Si O O Si O O O O O O O Si Si O O Si Si O Si O O O O O O O Hf O O O O O O Hf Hf Hf Hf Hf Hf Hf O O Hf Hf Hf Hf Hf Hf Hf Hf Hf Hf O O O O O Hf O O O Hf O O Hf O O O O O O O O O O O O O Hf O O Hf O O O O O Hf O O O O O O O Tb O O O O Tb O Tb Pr O O O Tb Pr Tb O O Tb", "tags": "00000110011001011111111110001000100000011011111001110100100101001111111022111212111212111222212111111221221221112122111222122212221122221112211211111111111111111111", "positions_angstrom": [[9.438, 1.567, 7.164], [3.667, 6.087, 7.323], [10.252, 8.343, 5.544], [7.912, 2.169, 7.317], [0.241, 3.894, 8.445], [1.892, 7.351, 14.855], [5.687, 0.233, 11.348], [0.986, 3.529, 7.072], [6.335, 0.138, 7.078], [6.573, 4.947, 10.832], [7.276, 2.271, 11.033], [3.45, 8.221, 8.847], [4.907, 9.695, 5.187], [1.279, 2.427, 10.564], [9.073, 8.654, 8.043], [0.197, 3.867, 12.665], [9.375, 4.702, 13.23], [6.452, 1.195, 13.934], [0.818, 5.134, 10.514], [2.649, 2.499, 13.835], [1.874, 5.754, 15.238], [6.238, 6.502, 10.52], [5.326, 0.987, 12.8], [8.054, 3.846, 12.726], [10.088, 4.918, 9.48], [6.342, 1.71, 7.434], [2.511, 9.424, 8.257], [1.383, 8.343, 5.747], [2.955, 7.614, 13.684], [2.467, 2.821, 7.194], [5.47, 8.047, 7.127], [5.261, 2.635, 6.618], [4.684, 2.375, 12.268], [9.355, 0.16, 6.383], [1.267, 4.969, 6.398], [10.402, 2.577, 6.308], [9.43, 6.233, 8.784], [3.481, 10.419, 5.598], [10.253, 1.352, 8.558], [1.856, 10.414, 9.394], [5.143, 6.381, 9.324], [2.72, 5.62, 6.077], [3.729, 3.433, 13.05], [8.93, 4.078, 10.219], [5.957, 1.58, 9.009], [1.852, 3.052, 16.24], [1.28, 3.856, 11.439], [7.583, 8.795, 5.798], [6.082, 9.27, 6.263], [6.713, 0.966, 10.306], [1.813, 1.896, 15.061], [8.881, 7.665, 9.296], [2.229, 6.995, 5.313], [9.626, 8.412, 10.52], [9.071, 9.065, 6.454], [2.196, 9.582, 5.028], [10.341, 0.366, 11.035], [1.453, 8.596, 7.353], [3.56, 4.339, 5.41], [7.385, 7.373, 9.777], [3.37, 10.364, 7.239], [9.242, 6.234, 12.854], [4.518, 7.212, 8.136], [3.714, 2.834, 6.097], [8.644, 9.711, 12.685], [4.282, 10.416, 13.429], [9.089, 9.824, 11.156], [7.656, 3.816, 11.165], [2.786, 4.176, 11.932], [0.698, 1.064, 9.862], [7.926, 10.41, 10.118], [3.457, 1.497, 5.167], [0.23, 9.907, 21.708], [3.734, 2.133, 21.916], [3.893, 8.772, 18.107], [0.056, 3.601, 18.071], [0.272, 1.019, 17.853], [7.233, 0.66, 23.297], [5.498, 3.544, 20.078], [7.229, 9.906, 21.71], [7.018, 0.877, 17.999], [5.668, 6.023, 19.326], [1.822, 3.463, 20.015], [5.481, 7.067, 23.728], [7.237, 4.796, 19.679], [3.732, 0.659, 23.296], [8.875, 2.131, 18.158], [7.141, 9.948, 19.561], [2.122, 7.556, 18.335], [1.981, 8.498, 22.193], [8.982, 3.251, 22.212], [8.98, 4.625, 23.682], [1.983, 1.81, 23.732], [9.118, 7.541, 18.141], [5.482, 8.497, 22.192], [0.192, 10.184, 19.605], [1.97, 2.236, 18.37], [5.465, 2.234, 18.424], [5.458, 7.385, 17.445], [3.863, 5.056, 19.597], [3.814, 10.114, 19.626], [7.231, 5.917, 23.307], [3.731, 5.918, 23.306], [5.485, 8.811, 20.131], [8.981, 7.066, 23.728], [5.48, 9.872, 23.659], [5.596, 8.5, 15.88], [1.979, 4.625, 23.681], [5.482, 3.249, 22.213], [9.004, 9.769, 15.475], [7.237, 3.596, 18.038], [1.989, 8.752, 20.01], [0.231, 5.916, 23.306], [5.816, 5.614, 16.433], [3.729, 4.657, 21.727], [0.232, 0.66, 23.296], [1.96, 0.771, 19.775], [5.287, 2.582, 16.347], [2.157, 8.13, 16.274], [0.23, 4.658, 21.726], [5.481, 4.625, 23.681], [7.232, 4.659, 21.726], [2.1, 6.039, 19.851], [0.232, 2.135, 21.917], [8.984, 9.87, 23.66], [1.98, 7.066, 23.726], [5.471, 0.801, 19.911], [3.732, 7.381, 21.911], [0.23, 7.38, 21.909], [8.982, 8.496, 22.193], [9.04, 8.734, 20.018], [8.846, 5.981, 19.388], [1.983, 3.249, 22.212], [8.982, 1.809, 23.734], [7.231, 7.38, 21.91], [7.233, 2.135, 21.918], [8.964, 3.484, 20.066], [3.766, 1.058, 18.041], [0.262, 4.888, 19.64], [5.484, 1.81, 23.735], [1.982, 9.872, 23.661], [0.457, 6.269, 18.043], [8.933, 0.719, 19.647], [3.727, 9.906, 21.708], [0.357, 1.346, 14.655], [8.997, 6.771, 16.302], [0.616, 9.861, 16.032], [3.588, 6.214, 17.763], [9.167, 4.419, 14.801], [4.584, 4.32, 14.058], [3.675, 3.613, 18.216], [6.947, 3.841, 15.684], [2.505, 0.562, 15.672], [0.126, 4.936, 16.274], [4.802, 0.115, 15.839], [8.504, 2.249, 16.181], [5.672, 7.305, 11.764], [7.228, 8.32, 18.152], [3.782, 4.598, 16.112], [3.922, 8.616, 12.049], [8.701, 1.006, 14.335], [0.252, 8.843, 18.025], [0.469, 8.061, 14.461], [8.815, 7.882, 14.315]]}, "notes_on_the_results": {"known_limit": "Where our DFT code holds a lanthanide's 4f shell in the core, it uses pslibrary's PAW files with an added f projector. That projector was set by agreement with VASP, so a repeat in VASP isn't wholly independent. "}, "run_times": ["melt and quench of 2 cells with the learned potential PET-MAD, 64 runs (164 atoms): 2,642 to 5,636 s each on 4 vCPUs (AMD EPYC, Intel Xeon).", "r²SCAN relaxation in our DFT code, 128 runs (164 atoms): 145 to 1,518 s each on 16 vCPUs (AMD EPYC, Intel Xeon).", "HSE06 single point in our DFT code, 4 runs (164 atoms): 459 to 726 s each on 16 vCPUs (AMD EPYC)."]}